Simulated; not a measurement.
{"formula": "Mn3Fe9C4", "space_group": "P1", "property": "relaxed structure and formation energy", "method": {"name": "r²SCAN", "program": "dft", "known_error": "On magnetic metals in our tests, it missed measured formation enthalpies by 0.08 eV per atom and volumes by 2% on average. Its competing phases and elements may have used any of our builds. Put on one zero, their energies agreed within 0.13 meV per atom in nine of ten, but about one magnetic run in fifty ended in another state."}, "notes": ["A learned potential took the relaxation's first steps, and DFT finished it. No distortion of lower symmetry was looked for, except any that an order of spins or orbitals brings, so the crystal may be unstable against one.", "The hull is built from a list of measured and predicted phases of these elements, in the same method. Most of those were relaxed by a learned potential and then loosely by DFT, which in a few left the potential's cell as it was.", "In our tests the cohesive energies of 22 transition metals missed by 0.4 eV per atom on average, and a compound carries its elements' errors in proportion.", "The states at the Fermi level are averaged over about 0.1 eV.", "A label such as Mn1 counts that element's sites, in the structure's order.", "Our list of phases has no other structure of this formula, so none was compared.", "r²SCAN puts the magnetic metals Cr, Fe and Co too low in energy beside many of their compounds, so one that has been made can seem unstable, most of all where that element is among its competing phases. In our tests, the formation energies of CoSb, Co₂P, Zr₂Co, HfCo₂, FeGe, FeSi and Cr₃Si lay about 0.1 to 0.2 eV per atom above measured ones, but those of Pt's alloys with Cr or Fe (CrPt₃, FePt, FePt₃ and Fe₃Pt) lay about as far below.", "r²SCAN can give a metal moments that are too large, or that the real one lacks, and can choose the wrong order."], "values": {"formation_energy_eV_per_atom": 0.126, "energy_above_hull_meV_per_atom": 147, "cohesive_energy_eV_per_atom": 5.01, "band_gap_eV": 0.0, "states_at_fermi_level_per_eV_per_atom": 0.38, "unenhanced_sommerfeld_coefficient_mJ_per_K2_per_mol_of_atoms": 0.9, "density_g_per_cm3": 7.48, "volume_Å3_per_atom": 9.93, "magnetic_order": "ferromagnetic", "kind_of_order_is_decided_in_this_method": true, "net_moment_μB_per_formula_unit": 29.5, "dimensions_of_bonding": 3, "is_polar": true, "nearest_neighbours_Å": {"Fe–C": 1.98, "Mn–C": 2.03}, "neighbours": {"Mn1": "3 C (1 at 2.03, 1 at 2.10 and 1 at 2.19 Å) and 11 Fe at 2.46 to 2.77 Å", "Mn2": "3 C (1 at 2.03, 1 at 2.04 and 1 at 2.12 Å), 9 Fe at 2.44 to 2.80 Å and 2 Mn at 2.58 and 2.65 Å", "Mn3": "3 C (1 at 2.03, 1 at 2.04 and 1 at 2.31 Å, the nearest two 101° apart), 9 Fe at 2.46 to 2.87 Å and 2 Mn at 2.58 and 2.65 Å", "Fe1": "3 C (1 at 2.06, 1 at 2.16 and 1 at 2.57 Å, the nearest two 98° apart), 8 Fe at 2.42 to 2.83 Å and 3 Mn (1 at 2.44, 1 at 2.66 and 1 at 2.74 Å)", "Fe2, Fe3 and Fe7": "2 C at 1.98 to 2.01 Å (146 to 148° apart), 8 Fe at 2.46 to 2.89 Å and 4 Mn at 2.51 to 2.87 Å", "Fe4": "3 C (1 at 2.06, 1 at 2.08 and 1 at 2.53 Å, the nearest two 101° apart), 9 Fe at 2.42 to 2.83 Å and 2 Mn at 2.55 and 2.75 Å", "Fe5": "3 C (1 at 2.06, 1 at 2.07 and 1 at 2.17 Å), 8 Fe at 2.42 to 2.80 Å and 3 Mn (1 at 2.52, 1 at 2.64 and 1 at 2.79 Å)", "Fe6": "3 C (1 at 2.06, 1 at 2.10 and 1 at 2.25 Å), 9 Fe at 2.46 to 2.80 Å and 2 Mn at 2.46 and 2.51 Å", "Fe8": "2 C at 2.01 Å (148° apart), 9 Fe at 2.42 to 2.83 Å and 3 Mn (1 at 2.51, 1 at 2.58 and 1 at 2.69 Å)", "Fe9": "3 C (2 at 2.07 and 1 at 2.39 Å, the nearest two 100° apart), 7 Fe at 2.45 to 2.89 Å and 4 Mn at 2.46 to 2.72 Å", "C1 and C2": "6 Fe (5 at 1.99 to 2.17 and 1 at 2.53 to 2.57 Å) and 2 Mn at 2.03 to 2.12 Å", "C3": "6 Fe (5 at 2.01 to 2.10 and 1 at 2.39 Å) and 2 Mn at 2.04 and 2.19 Å", "C4": "5 Fe at 1.98 to 2.25 Å and 3 Mn (1 at 2.03, 1 at 2.10 and 1 at 2.31 Å)"}, "lowest_mixture_of_other_formulas": [{"formula": "Fe", "share_of_atoms": 0.562}, {"formula": "Mn2C", "space_group": "Pnnm", "share_of_atoms": 0.281, "formation_energy_eV_per_atom": -0.077, "structure_is_by_analogy": true}, {"formula": "C", "share_of_atoms": 0.156}], "energy_above_that_mixture_meV_per_atom": 147}, "structure": {"cell": {"a": 4.686, "b": 5.162, "c": 6.585, "alpha": 90.02, "beta": 85.82, "gamma": 90.06}, "sites": [["Mn", "1a", 0, 0, 0], ["Mn", "1a", 0.1864, 0.503, 0.6338], ["Mn", "1a", 0.6918, 0.6513, 0.5029], ["Fe", "1a", 0.1691, 0.4924, 1.0043], ["Fe", "1a", 0.1857, 0.7812, 0.3033], ["Fe", "1a", 0.5086, 0.8658, 0.8372], ["Fe", "1a", 0.5104, 0.1538, 0.144], ["Fe", "1a", 0.5101, 0.1356, 0.5115], ["Fe", "1a", 0.6823, 0.6347, 0.1299], ["Fe", "1a", 0.6642, 0.3606, 0.8157], ["Fe", "1a", 1.0241, 0.2799, 0.3234], ["Fe", "1a", 1.0112, 1, 0.6252], ["C", "1a", 0.2836, 0.193, 0.808], ["C", "1a", 0.4062, 0.4535, 0.3433], ["C", "1a", 0.7983, 0.949, 0.308], ["C", "1a", 0.8854, 0.6927, 0.8136]], "relaxed_in": "r²SCAN", "before_relaxation": {"source": "a calculated one from the Alexandria database", "space_group": "P1", "cell": {"a": 4.476, "b": 5.017, "c": 6.742, "alpha": 89.94, "beta": 87.71, "gamma": 89.96}, "sites": [["Mn", "1a", 0, 0, 0], ["Mn", "1a", 0.1655, 0.5039, 0.6241], ["Mn", "1a", 0.6689, 0.6437, 0.4908], ["Fe", "1a", 0.1598, 0.4921, 0.9894], ["Fe", "1a", 0.1669, 0.7792, 0.3097], ["Fe", "1a", 0.4934, 0.8561, 0.8119], ["Fe", "1a", 0.4981, 0.1452, 0.1371], ["Fe", "1a", 0.5004, 0.1388, 0.5026], ["Fe", "1a", 0.6558, 0.6359, 0.1251], ["Fe", "1a", 0.6676, 0.3573, 0.8117], ["Fe", "1a", 0.9913, 0.2828, 0.3145], ["Fe", "1a", 0.9996, 0.9941, 0.6338], ["C", "1a", 0.2669, 0.1983, 0.8048], ["C", "1a", 0.3928, 0.4403, 0.3248], ["C", "1a", 0.7681, 0.939, 0.3001], ["C", "1a", 0.895, 0.6992, 0.8219]]}}, "notes_on_the_results": {"notes": ["Through its 3 C, each Mn shares edges with 2 Fe, and corners with 4 Mn (Mn–C–Mn 75 to 138°) and 13 Fe. Through its 2 to 3 C, each Fe shares edges with 0 to 2 Mn and 0 to 2 Fe, and corners with 3 to 6 Mn and 9 to 14 Fe (Fe–C–Fe 62 to 152°).", "The formation energy is relative to antiferromagnetic δ-Mn (lower in r²SCAN than its usual form), ferromagnetic bcc Fe and graphite."]}, "run_times": {"relaxation_and_ground_state": ["The learned potential PET-OMat, first guess at the structure, which DFT may not use (16 atoms): 13 s on 4 vCPUs (AMD EPYC).", "r²SCAN single point, 63 runs: from 16 s (16 atoms, 280 k-points, light settings) to 2.1 min (16 atoms, 540 k-points, spin-polarised) on 16 vCPUs, summing to 43 min.", "r²SCAN single point (16 atoms, 60 k-points, spin-polarised): 59 s on 4 vCPUs (Intel Xeon).", "r²SCAN relaxation, 9 runs (spin-polarised): from 25 s (16 atoms, 240 k-points, 2 steps) to 3.3 min (16 atoms, 240 k-points, 13 steps) on 16 vCPUs, summing to 15 min.", "r²SCAN single point with band energies, 3 runs (16 atoms, 540 k-points, spin-polarised): from 80 s (bands at 222 k-points) to 3.3 min (bands at 221 k-points) on 16 vCPUs, summing to 7.5 min.", "Together these used 17 vCPU-hours."]}}